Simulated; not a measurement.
{"material": "amorphous La₂O₃", "defect": "interstitial B", "method": "These results are calculated by density functional theory, in the hybrid HSE06 unless a key names another functional. The film is modelled by 6 periodic cells, with no surface, which were chosen from 9 for a low energy and a wide gap. First the learned potential PET-MAD-S 1.6 quenched them from the melt at about 400 K/ps, with springs to keep hot anions from pairing. r²SCAN then aged each by keeping whichever of over 100 local disturbances lowered it, and r²SCAN+rVV10 relaxed it to zero stress. Plain r²SCAN then relaxed its atoms once more. Each site is a random hollow of a cell. The film only relaxes about the defect, and isn't melted or annealed with it, so an impurity that was there during growth may be bonded otherwise. The search can move the defect by a bond or more, and to another place at each charge. Our plane-wave PAW DFT code relaxed each charge at fixed volume and spin, first in r²SCAN (500 eV) from distorted starts and from the neighbouring charges' structures, and then in HSE06 (450 eV) from the best of those, at Γ. Spin–orbit coupling and zero-point motion are left out. Charged cells have Kumagai and Oba's correction, and vertical levels that of Gake et al., both in our own code, with the film's dielectric constants from perturbation theory in r²SCAN, at Γ in one to three of its cells.", "known_error": "In our tests, mostly on vacancies, H and main-group guests in oxides and nitrides, a site's thermodynamic level in HSE06 moved by 0.05 eV in VASP at the same structures (root mean square), by 0.2 in a cell four times as large, and by 0.2 with 60% more starts, which moved a mean of six sites by 0.1. Most hardly moved, and a few by 1 eV or more. Those starts moved HSE06's vertical levels by 0.4 eV, and formation energies in both HSE06 and r²SCAN by 0.2, apart from two sites in Si₃N₄. Where we compared them, HSE06's gaps of such cells lay from about 1.5 eV under measured ones (SiO₂ and AlN) to about 1 over (Nb₂O₅), so whether a level near an edge is in a real film's gap isn't settled.", "check_against_measurements": "In HSE06, eleven vertical levels in amorphous oxides were 0.9 eV from measured absorption, photoemission and detrapping energies (root mean square), which misses our bar of 0.6, though an absorption also has the attraction that these leave out. The error in a change was 1.2 eV, against 2.1 for predicting none. HSE06's thermodynamic levels in two silicate glasses failed against redox potentials in melts: under 80% of pairs were in order, and changes were worse than predicting none. A melt compensates each charge and these cells don't, and the errors follow the defect's charge, by about 1 eV for each unit.", "definitions": "A level is the Fermi level at which two relaxed charges are equal in energy, whatever barrier lies between them. A vertical level keeps the atoms of its first charge, and has no attraction between electron and hole. Each method's edges are its own highest filled and lowest empty levels of the same cell with nothing added. They can be tail states, and they and the film's own traps can lie on the miscoordinated atoms that a fast quench leaves. U is the level at which a charge gains an electron less that at which it loses one. It is given only at sites where every carrier is on or beside the defect, and the spin on the B changes in both steps with no bond between anions made or broken, so its mean needn't be the difference of the mean levels. A carrier counts as spread if under about half of it lies in a sphere of 15 atoms' volume. So small a cell can't hold a shallow, hydrogen-like state. A state with no unpaired electron is spin-restricted. Each method has its own state of each charge, which is the lowest that it found, except that one with a spread carrier has to be 0.7 eV lower to count, and one with a carrier trapped elsewhere 0.5 eV. Charges that weren't tried can be lower, as the film itself can trap further carriers. A bond is any contact within 0.45 Å of the covalent radii's sum that no third atom bridges at over 80°. Formation energies have the Fermi level at the method's own valence edge, and exchange atoms with α-rhombohedral B. They leave out what the glass itself gained, where undoing the defect shows a gain. If the B held all the change, its formal valence would be the charge.", "charges_tried": ["+3", "+2", "+1"], "sites": 4, "further_sites_left_out_as_their_cells_began_to_crystallise_in_the_search": ["site 2 of 6", "site 3 of 6"], "levels": [{"charges": "+3/+2", "above_valence_edge_in_hse06_ev": {"mean": 3.85, "standard_deviation": 0.32, "sites": 4}, "below_conduction_edge_in_hse06_ev": {"mean": 0.91, "standard_deviation": 0.2, "sites": 4}, "above_valence_edge_by_site_in_hse06_ev": [4.29, 3.89, 3.59, 3.65], "above_valence_edge_where_all_carriers_are_on_or_beside_the_defect_in_hse06_ev": {"mean": 4.29, "sites": 1}, "above_valence_edge_in_r2scan_ev": {"mean": 3.06, "standard_deviation": 0.31, "sites": 4}, "notes_on_hse06": ["At 3 of the 4 sites a carrier lies mainly on the film's atoms beyond the defect's first neighbours at charge +2, in a trap that the film has anyway or that the defect made."]}, {"charges": "+2/+1", "above_valence_edge_in_hse06_ev": {"mean": 3.95, "standard_deviation": 0.2, "sites": 4}, "below_conduction_edge_in_hse06_ev": {"mean": 0.81, "standard_deviation": 0.28, "sites": 4}, "above_valence_edge_by_site_in_hse06_ev": [3.7, 4.18, 3.99, 3.94], "above_valence_edge_where_all_carriers_are_on_or_beside_the_defect_in_hse06_ev": {"mean": 3.7, "sites": 1}, "above_valence_edge_in_r2scan_ev": {"mean": 3.13, "standard_deviation": 0.19, "sites": 4}, "notes_on_hse06": ["At 2 of the 4 sites a carrier lies mainly on the film's atoms beyond the defect's first neighbours at charge +2, in a trap that the film has anyway or that the defect made.", "At 1 of the 4 sites a carrier lies mainly on the film's atoms beyond the defect's first neighbours at charge +2 and +1, in a trap that the film has anyway or that the defect made."]}, {"charges": "+3/+1", "above_valence_edge_in_hse06_ev": {"mean": 3.9, "standard_deviation": 0.13, "sites": 4}, "below_conduction_edge_in_hse06_ev": {"mean": 0.86, "standard_deviation": 0.07, "sites": 4}, "above_valence_edge_by_site_in_hse06_ev": [3.99, 4.03, 3.79, 3.8], "above_valence_edge_where_all_carriers_are_on_or_beside_the_defect_in_hse06_ev": {"mean": 3.94, "standard_deviation": 0.13, "sites": 3}, "above_valence_edge_in_r2scan_ev": {"mean": 3.09, "standard_deviation": 0.15, "sites": 4}, "notes_on_hse06": ["At 1 of the 4 sites a carrier lies mainly on the film's atoms beyond the defect's first neighbours at charge +1, in a trap that the film has anyway or that the defect made."]}], "vertical_levels": [{"from_charge": "+2", "to_charge": "+3", "above_valence_edge_in_hse06_ev": {"mean": 2.4, "sites": 1}, "below_conduction_edge_in_hse06_ev": {"mean": 2.52, "sites": 1}, "above_valence_edge_by_site_in_hse06_ev": [2.4, null, null, null], "notes_on_hse06": ["At 3 of the 4 sites there is no value, as a carrier lay away from the defect, the orbital nearest the gap wasn't the defect's, the changed state wasn't found on it, or a calculation failed. The mean leaves such sites out."]}, {"from_charge": "+1", "to_charge": "+2", "above_valence_edge_in_hse06_ev": {"mean": 1.54, "standard_deviation": 0.18, "sites": 3}, "below_conduction_edge_in_hse06_ev": {"mean": 3.27, "standard_deviation": 0.29, "sites": 3}, "above_valence_edge_by_site_in_hse06_ev": [1.38, 1.51, 1.73, null], "notes_on_hse06": ["At 1 of the 4 sites there is no value, as a carrier lay away from the defect, the orbital nearest the gap wasn't the defect's, the changed state wasn't found on it, or a calculation failed. The mean leaves such sites out."]}], "u_by_charge_in_hse06_ev": {"+2": {"mean": -0.59, "sites": 1}}, "states_in_hse06": [{"charge": "+3", "sites_where_it_is_the_lowest_of_the_charges_tried_somewhere_in_the_gap": 4, "sites_by_unpaired_electrons": {"0": 4}, "bonds_of_the_added_B": {"O": {"mean_number": 3.0, "mean_length_angstrom": 1.38}, "La": {"mean_number": 0.2, "mean_length_angstrom": 2.78}}, "formation_energy_in_r2scan_ev": {"mean": -8.14, "standard_deviation": 0.3, "sites": 4}}, {"charge": "+2", "sites_by_where_its_carriers_lie": {"some trapped elsewhere in the film": 3, "on or beside the defect": 1}, "sites_where_it_is_the_lowest_of_the_charges_tried_somewhere_in_the_gap": 3, "sites_by_unpaired_electrons": {"1": 4}, "sites_by_element_with_most_spin": {"La": 3, "B": 1}, "the_guests_spin_and_bonds_are_of": "the 1 of these sites with no carrier elsewhere", "spin_on_the_added_B_where_the_state_has_unpaired_electrons": {"mean": 0.44, "sites": 1}, "bonds_of_the_added_B": {"O": {"mean_number": 3.0, "mean_length_angstrom": 1.45}}, "formation_energy_in_r2scan_ev": {"mean": -5.08, "standard_deviation": 0.53, "sites": 4}}, {"charge": "+1", "sites_by_where_its_carriers_lie": {"on or beside the defect": 3, "some trapped elsewhere in the film": 1}, "sites_where_it_is_the_lowest_of_the_charges_tried_somewhere_in_the_gap": 4, "sites_by_unpaired_electrons": {"0": 3, "2": 1}, "sites_by_element_with_most_spin": {"La": 1}, "the_guests_spin_and_bonds_are_of": "the 3 of these sites with no carrier elsewhere", "bonds_of_the_added_B": {"O": {"mean_number": 2.0, "mean_length_angstrom": 1.39}, "La": {"mean_number": 1.0, "mean_length_angstrom": 2.85}}, "formation_energy_in_r2scan_ev": {"mean": -1.95, "standard_deviation": 0.49, "sites": 4}}], "film": {"cells": 6, "atoms_in_a_cell": {"La": 42, "O": 63}, "atoms_of_all_its_cells_by_number_of_bonds_in_r2scan": {"La": {"5": 21, "6": 139, "7": 86, "8": 6}, "O": {"3": 15, "4": 277, "5": 82, "6": 4}}, "density_in_r2scan_rvv10_g_per_cm3": 6.2, "static_dielectric_constant_in_r2scan": 27.33, "electronic_dielectric_constant_in_r2scan": 4.31, "gap_in_hse06_ev": 4.76, "gap_in_r2scan_ev": 3.74, "cells_found_to_trap_one_hole_stably_with_nothing_added_in_hse06": "6 of 6", "level_of_that_hole_above_valence_edge_in_hse06_ev": {"mean": 0.87, "standard_deviation": 0.08, "sites": 6}, "cells_found_to_trap_one_electron_stably_with_nothing_added_in_hse06": "6 of 6", "level_of_that_electron_above_valence_edge_in_hse06_ev": {"mean": 4.09, "standard_deviation": 0.18, "sites": 6}}, "run_times": ["a batch of r²SCAN relaxations in our DFT code, 146 runs (105 to 106 atoms): 15 to 1,191 s each on 16 vCPUs (AMD EPYC, Intel Xeon).", "a batch of HSE06 relaxations in our DFT code, 41 runs (105 to 106 atoms): 53 to 809 s each on 16 vCPUs (AMD EPYC).", "a batch of HSE06 single points in our DFT code, 5 runs (106 atoms): 85 to 199 s each on 16 vCPUs (AMD EPYC)."]}